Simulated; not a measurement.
{"formula": "BaAg2SiTe2Se2", "space_group": "C2", "property": "spin–orbit splittings at the band edges", "method": {"name": "r²SCAN with spin–orbit coupling", "program": "dft", "known_error": "In our tests on 11 semiconductors with no atom heavier than tellurium, r²SCAN's split-off energies were typically 5% under the measured ones (in Carrier and Wei, arXiv:cond-mat/0403409), while its gaps are usually too narrow, and its spin splittings have had only one test against measurement (Sakano et al., arXiv:1205.3005)."}, "notes": ["The bands, and so the gap, were made self-consistent with spin–orbit coupling, with no atom moved.", "Coordinates of k are in the reciprocal axes of the conventional cell.", "The remaining notes are on the crystal's structure and ground state.", "r²SCAN+rVV10 puts Cu's and Ag's filled d levels too high, so such a compound's gap is typically 0.6 to 1.1 eV too narrow, and can close."], "caution": "Some of these results are doubtful; see the notes after them.", "structure": {"cell": {"a": 10.027, "b": 8.425, "c": 7.299, "beta": 132.49}, "sites": [["Ag", "2a", 0, 0, 0], ["Ag", "2a", 0, 0.3561, 0], ["Ba", "2b", 0, 0.6536, 0.5], ["Si", "2b", 0, 0.1374, 0.5], ["Te", "4c", 0.2028, 0.3061, 0.8869], ["Se", "4c", 0.1829, -0.0114, 0.4885]], "relaxed_in": "r²SCAN+rVV10", "starting_structure": "a calculated one from the Open Quantum Materials Database"}, "values": {"r²SCAN_gap_without_the_coupling_eV": 0.52, "r²SCAN_gap_with_the_coupling_eV": 0.53, "valence_top_at": "near k = (0, 0.98, 0)", "conduction_bottom_at": "near k = (0, 1, 0.01)", "valence_spin_splitting_meV": 4, "valence_spin_splitting_coefficient_α_eV_Å": 0.12, "conduction_spin_splitting_meV": 3, "conduction_spin_splitting_coefficient_α_eV_Å": 0.14}, "ground_state": {"method": "r²SCAN+rVV10", "program": "dft", "energy_above_hull_meV_per_atom": 39, "magnetic_order": "none"}, "notes_on_the_results": {"notes": ["r²SCAN's gap with the coupling, 0.53 eV, is well under HSE06's with spin–orbit coupling, 0.92, which can make the spin splittings many times too large.", "Without the coupling, neither edge is a threefold level that lies clear of the other bands, so no split-off energy is given.", "Spins at the valence edge: the band's two branches lie 3.8 meV apart. The edge lies 0.016 Å⁻¹ from the zone-boundary point k = (0, 1, 0), where time reversal makes them meet, and under 1 meV higher than the band there. Near that point they part by 2αk, with a linear coefficient α of 0.12 eV Å roughly across [3 0 1] and next to nothing along it. The spins turn the opposite way to k as k goes round the point, in Dresselhaus's pattern. Their component along any one axis makes up at most 49% of their squared length, with each direction of k weighted by its splitting squared. Rashba's pattern makes up 0% of the spins' squared length, with the same weights.", "Spins at the conduction edge: the band's two branches lie 3.3 meV apart. The edge lies 0.012 Å⁻¹ from the zone-boundary point k = (0, 1, 0), where time reversal makes them meet, and under 1 meV lower than the band there. Near that point they part by 2αk, with a linear coefficient α of 0.14 eV Å roughly along [1 0 2], 0.07 along [0 1 0], and next to nothing at right angles to both. The spins mix Rashba's pattern with a radial one. Their component along any one axis makes up at most 79% of their squared length, with each direction of k weighted by its splitting squared. Rashba's pattern makes up 30% of the spins' squared length, with the same weights."]}, "run_times": {"this_property": ["r²SCAN single point, 2 runs (8 atoms): 11 s (45 k-points) and 25 s (180 k-points) on 4 vCPUs (AMD EPYC).", "r²SCAN single point with band energies (8 atoms, 105 k-points, bands at 150 k-points): 19 s on 16 vCPUs (AMD EPYC).", "r²SCAN single point with band energies (8 atoms, 105 k-points, bands at 5 k-points): 15 s on 4 vCPUs (AMD EPYC).", "r²SCAN+SOC single point with band energies (8 atoms, 4×4×4 k-mesh, with a search for the band edges over many further k-points): 58 s on 16 vCPUs (AMD EPYC).", "Together these used 24 vCPU-minutes."]}}